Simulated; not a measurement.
{"formula": "SiO2", "space_group": "P3_221", "property": "point defect", "of": {"defect": "Ag on Si's site"}, "method": {"name": "DD-RSH-CAM supercell at one k-point, with the atoms relaxed from where r²SCAN left them after a search in PBEsol, and corrected for its size", "program": "VASP 6.6.1, with our DFT code for the band gap and the permittivities, and pydefect 0.10.1 for the correction", "known_error": "Only four levels of V to Ni in semiconductors were checked, which were 0.5 eV from measured ones on average and up to 1.2; those tests had no relaxation in the hybrid and no 4d or 5d guest. This method failed a later check on impurities of many sorts, though it would have passed without the cases in Ge. It missed 6 of 24 measured levels, and we allowed at most a fifth. With each missed one put at a band edge, it was off by 19% of the gap on average, and a guess of mid-gap by 28%. That leaves out 82 more, which it hadn't settled or hadn't been run for. Of the 17 in hosts other than Ge it missed 3, and was off by 14%, against that guess's 25%."}, "notes": ["Charges from +3 to −3 were calculated, in a supercell of 72 atoms whose images lie 9.8 Å apart. There, at one mean-value k-point, away from Γ, VASP relaxed 38 defect structures with PBEsol, and then, with r²SCAN, the best at each charge that the defect held. A relaxation stops, often at its first step in the second functional, once it is predicted to gain under 4 meV more in the first or 8 meV in the second, and that gain is counted. One that runs out of steps may have up to 50 meV left. The size correction (after Kumagai and Oba) uses a static permittivity of 4.4 to 4.6 by axis.", "The remaining notes are on the crystal's structure and ground state.", "The gap in r²SCAN is typically 20 to 30% too narrow, by our tests."], "caution": "Some of these results are doubtful; see the notes after them.", "values": {"stable_charges": null, "transition_levels": null}, "structure": {"cell": {"a": 4.923, "c": 5.418}, "sites": [["Si", "3a", 0.4693, 0, "2/3"], ["O", "6c", 0.1448, 0.7315, 0.5483]], "relaxed_in": "r²SCAN", "starting_structure": "a measured one from the Crystallography Open Database"}, "ground_state": {"method": "r²SCAN", "program": "our DFT code", "energy_above_hull_meV_per_atom": 0, "magnetic_order": "none"}, "notes_on_the_results": {"notes": ["The defect's levels aren't settled, since at a charge of +1 the whole cell rearranged. Started from the same rearrangement, the perfect supercell gains nothing that matters in PBEsol, so the rearrangement is the defect's own, and reaches too far for this cell. The study goes on without counting those runs of the defect, so none of the numbers below is settled.", "VASP then relaxed the perfect cell and seven of the defect's structures in DD-RSH-CAM, on the same lattice. The perfect cell's atoms moved by up to 0.12 Å, which gained 1.12 eV, and the defect's structures were given the same moves beforehand. The valence-band top is the perfect cell's highest level, moved by r²SCAN's step from its k-point to the true top. The gap of 10.94 eV is DD-RSH-CAM's by our DFT code on r²SCAN's structure, plus the 0.09 eV by which relaxing widened it at the cell's k-point. DD-RSH-CAM's share of exact exchange falls from 100% at short range to 42% at long range, which is the inverse of the crystal's electronic permittivity, and is half way between at 0.3 Å.", "Its levels in DD-RSH-CAM aren't settled, since not every run finished soundly.", "Counting from the valence-band top, the study from r²SCAN's energies, in HSE06's gap of 7.8 eV, has (+2/0) at 1.26 eV; (0/−1) at 2.70 eV; (−1/−2) at 4.49 eV; (−2/−3) at 6.45 eV. That puts (+2/0) 6.52 eV, (0/−1) 5.08 eV, (−1/−2) 3.29 eV and (−2/−3) 1.33 eV below HSE06's conduction-band bottom.", "These further numbers aren't settled. States at a charge of +3 and +2 aren't counted, since in the hybrid even the atoms far from the defect moved a long way. If they are counted, then by DD-RSH-CAM's own states, at +3, +2, +1, 0, −1, −2 and −3, (+3/+2) lies 0.10 eV above the valence-band top, (+2/0) lies 3.64 eV above the valence-band top, (0/−1) lies 4.84 eV above the valence-band top, (−1/−2) lies 5.02 eV below the conduction-band bottom and (−2/−3) lies 2.34 eV below the conduction-band bottom.", "No functional gave this defect settled charges or levels, so there are none to compare."]}, "run_times": {"this_property": ["Our DFT code, r²SCAN DFPT permittivity and Born charges with their ground state (9 atoms, 5×5×5 k-mesh, further k-points of its own for the field's response): 7 s on 4 vCPUs (AMD EPYC 9R45).", "Our DFT code, RPA@r²SCAN dielectric matrix at one q-point with its ground state (9 atoms, 9 k-points, 1,021 empty bands, 150 eV screening cutoff): 10 s on 16 vCPUs (AMD EPYC).", "Our DFT code, DD-RSH-CAM single point (9 atoms, 4×4×4 k-mesh): 12 s on 16 vCPUs (AMD EPYC).", "Our DFT code, DD-RSH-CAM's screened stand-in single point with band energies (9 atoms, 4×4×4 k-mesh, bands at 3 k-points): 17 s on 16 vCPUs (AMD EPYC).", "Our DFT code, r²SCAN single point (9 atoms, 5×5×5 k-mesh): 3 s on 4 vCPUs (AMD EPYC).", "Our DFT code, HSE06 single point with band energies (9 atoms, 4×4×4 k-mesh, bands at 3 k-points): 11 s on 16 vCPUs (AMD EPYC).", "Our DFT code, r²SCAN single point with band energies (9 atoms, 180 k-points, bands at 4 k-points): 4 s on 4 vCPUs (AMD EPYC).", "Our DFT code, r²SCAN DFPT Γ-point phonons, permittivity and Born charges with their ground state (9 atoms, 5×5×5 k-mesh, further k-points of its own for the field's response): 11 s on 16 vCPUs (AMD EPYC).", "pydefect, finite-size charge corrections, 46 runs: 2 to 4 s each on 4 vCPUs, summing to 2.1 min.", "Its runs, timed or not, include those on the perfect crystal, and the semilocal search for the defect's structures."]}}